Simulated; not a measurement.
{"formula": "RbH2PO3", "space_group": "P2_1/c", "property": "effective masses", "method": {"name": "r²SCAN without spin–orbit coupling or phonons, as the bare bands' conductivity masses, averaged over each edge's carriers at 300 K", "program": "The DFT code and BoltzTraP2 26.3.1", "known_error": "We have no test on bands as narrow as its holes', whose masses depend strongly on the functional, and whose real carriers often hop as small polarons, while in our tests the electrons' masses of 12 semiconductors were 8% off HSE06's."}, "notes": ["A carrier's mass is the harmonic mean over directions.", "The distance to the next band is the least at one k-point, among the states within 0.1 eV of the edge.", "A density-of-states mass gives the effective density of states at 300 K, and can lie under the conductivity mass where a band isn't parabolic.", "Values are capped at 50 mₑ. A heavier mass is only rough, and the interpolation's noise can make it far too light.", "Coordinates of k are in the reciprocal axes of the conventional cell.", "The remaining notes are on the crystal's structure and ground state.", "The gap in r²SCAN is typically 20 to 30% too narrow, by our tests."], "values": {"electron_mass_mₑ": 2.3, "electron_masses_by_direction_mₑ": {"at 5° from the normal to the ab plane": 1.4, "along b": 2.9, "at 5° from a": 4.7}, "electron_density_of_states_mass_mₑ": 4.6, "effective_density_of_conduction_states_at_300_K_per_cm3": 2.5e+20, "conduction_bottom_at": "near k = (0, 0.33, 0)", "distance_to_the_next_conduction_band_eV": 0.0, "hole_mass_mₑ": 20, "hole_masses_by_direction_mₑ": {"normal to the ab plane": 12, "along b": 21, "along a": "over 50"}, "hole_density_of_states_mass_mₑ": 17, "effective_density_of_valence_states_at_300_K_per_cm3": 1.8e+21, "valence_top_at": "Γ", "distance_to_the_next_valence_band_eV": 0.0}, "structure": {"cell": {"a": 7.547, "b": 8.695, "c": 12.535, "beta": 102.59}, "sites": [["Rb", "4e", 0.0531, 0.0192, 0.2305], ["Rb", "4e", 0.3992, 0.2408, 0.4875], ["H", "4e", 0.1945, 0.5906, 0.0187], ["H", "4e", 0.2676, 0.5916, 0.5487], ["H", "4e", 0.2357, 0.1505, 0.6931], ["H", "4e", 0.3704, 0.6384, 0.2444], ["P", "4e", 0.0719, 0.715, 0.0027], ["P", "4e", 0.4738, 0.5022, 0.2529], ["O", "4e", -0.0008, 0.7368, 0.1036], ["O", "4e", 0.062, 0.1891, 0.604], ["O", "4e", 0.1943, 0.6436, 0.4815], ["O", "4e", 0.3297, 0.1291, 0.7612], ["O", "4e", 0.395, 0.0052, 0.1374], ["O", "4e", 0.4497, 0.5149, 0.847]], "relaxed_in": "r²SCAN", "starting_structure": "a measured one from the Crystallography Open Database"}, "ground_state": {"method": "r²SCAN", "program": "dft", "energy_above_hull_meV_per_atom": 4, "magnetic_order": "none"}, "notes_on_the_results": {"notes": ["Holes, whose edge lies at Γ: 12.2 mₑ normal to the ab plane, 20.7 along b and 51 along a, with a harmonic mean of 20.0. Their density-of-states mass, with all bands and valleys, is 17.1 mₑ. At the edge's own wavevector, the next band lies 0.01 eV lower. Among the states within 0.1 eV of the edge, that vertical distance falls to zero."]}, "run_times": {"this_property": ["r²SCAN single point with band energies, 7 runs (56 atoms, 12 k-points): from 8 s (bands at 1 k-point) to 3.1 min (bands at 320 k-points) on 16 vCPUs (AMD EPYC), summing to 8.1 min.", "BoltzTraP2, band interpolation and Boltzmann transport (56 atoms, 20 bands, 672 irreducible k-points): 23 s on 4 vCPUs (AMD EPYC).", "Together these used 2.2 vCPU-hours."]}}